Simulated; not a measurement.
{"property": "XPS core-level shifts at a defect", "host": "α-Al₂O₃", "formula": "Al2O3", "space_group": "R-3c", "defect": "Ga on a site of Al next to an interstitial O", "symbol": "Ga_Al–O_i(0)", "charge": 0, "series": ["Core-level shifts of Ga in α-Al₂O₃", "Core-level shifts of the host's atoms around a guest on a site of Al next to an interstitial O in α-Al₂O₃"], "method": "Every value is calculated by DFT, and not measured, in the plane-wave PAW program VASP 6.6.1. The cell has 190 sites, on a lattice from r²SCAN in our DFT code, with one mean-value k-point, a cutoff of 410 eV, a finer grid for the density than usual and the PAW files Al_GW, Ga_d_GW and O. The start is the lowest state of this charge in an earlier search of many sites, shapes and spins, in r²SCAN and HSE06. Its relaxation is in the meta-GGA r²SCAN, as a closed shell. That state's bonds, charges and core levels are used to choose at most three atoms, within 5.5 Å of the defect. On that structure, r²SCAN, the screened hybrid HSE06 and the GGA PBEsol give each one's binding energy as the difference of two total energies (ΔSCF), without and with a whole core hole. Its electron leaves the cell, the valence electrons relax, and the atoms and the other core electrons are held. The hole has no spin, and there is no spin–orbit coupling. Such an energy holds a constant of the PAW file, so only its shift is given, from a reference in the same supercell. Our own code aligns each cell with the perfect one by its far atoms' core levels, and takes out the potential of a charged defect's images, as Kumagai and Oba's point charges (Phys. Rev. B 89, 195205) in the crystal's calculated static permittivity. Bader charges are from critic2, with the smooth valence density summed in the whole density's basins, so they can differ from all-electron ones. The warm-ups start from neutral atoms' density, which in a charged cell draws a harmless warning from VASP's mixer (BRMIX).", "definitions": "A positive shift is to a higher binding energy. It's that between two peaks of one sample, with one Fermi level, in the limit of few defects. A defect that moves the Fermi level also moves all the peaks together, which isn't counted. A charged defect's own potential is counted, with no screening by free carriers or by a nearby defect of the other sign. The initial-state part is from the Kohn–Sham core level in the ground state, and the screening part is the rest, which is negative where the electrons screen the hole better than at the reference. The final state is the one that an SCF with a closed shell reached, and there are no satellites, widths or intensities. Few atoms lie beside a dilute defect, so a shift doesn't show that its peak could be seen. A small v is a vacancy.", "lab_check": "This method missed its lab check, whose mark was a mean miss of 25%. On 36 shifts of a host's atom with one or two known bonds changed, r²SCAN's mean miss was 0.63 eV, or 56% of the measured shifts' mean size (59% in HSE06 and 52% in PBEsol). Of the 34 that were measured at 0.3 eV or more, it gave 33 the right sign and 1 almost no shift, but it gave the smaller shift of Si–H in silicon the wrong sign. All are lines of O, C, Si, Ge or As, so no metal's line was checked, and none was measured at a lone defect in a bulk crystal. They are of the same bond at a surface, at an interface or in a film, where its strain, screening and charge differ. Our shift was too large in 13 of the 14 where our defect was charged (mostly O–H), and too small in 15 of the 22 where it was neutral. On 6 shifts between two forms of a guest, mostly in heavily doped or implanted samples, r²SCAN's mean miss was 2.55 eV (89%), with every sign right. Most of that miss is from two shifts in SiO₂ between forms of opposite charge, which it made about 2.5 times too large.", "known_error": "In our tests in r²SCAN, a cell about twice as large moved 35 shifts at 16 charged defects by a mean 0.02 eV (1.5% of their mean size) and at most 0.08, and 12 shifts at 6 neutral ones by a mean 0.04 eV (6%) and at most 0.15, at a deep defect in silicon. A cutoff of 600 eV with harder PAW files for the light elements moved 20 shifts by a mean 0.01 eV (0.7%). Like atoms' core levels in the perfect cells differ by up to 0.04 eV, and mostly by under 0.01, so a shift of under 0.1 eV means little. Searching 61 defects again, with three times the random moves, found a lower state at 7 of their 183 stable charges (4%).", "notes": ["In our tests on a few gas molecules, the frozen core of this PAW file for Al put two Al 2p shifts a mean 0.15 eV (12%) off all-electron ΔSCF's in PySCF."], "lines": [{"line": "Ga 2p", "atom": "Ga2", "which": "the defect's own Ga", "neighbours_in_r²SCAN": "6 O at 1.87 to 2.11 Å", "Bader_charge_in_r²SCAN_e": 1.99, "against": "the line of Ga_Al(0) in the same crystal", "shift_eV": {"r²SCAN": 0.16, "HSE06": 0.18, "PBEsol": 0.14}, "agreement_between_methods": "The three methods agree on the sign. They span 0.04 eV, or 25% of their mean size.", "parts_in_r²SCAN_eV": {"initial_state": 0.18, "screening": -0.02}, "alignment_and_images_included_in_r²SCAN_eV": 0.06, "reference_sites_in_r²SCAN": [{"neighbours": "6 O at 1.90 to 2.05 Å", "Bader_charge_e": 1.98}]}, {"line": "O 1s", "atom": "O1", "which": "part of the defect itself, on no site of O's own or sharing one", "neighbours_in_r²SCAN": "1 O at 1.46 Å and 2 Al at 1.84 to 1.91 Å", "Bader_charge_in_r²SCAN_e": -0.89, "against": "the line of O in the perfect crystal", "shift_eV": {"r²SCAN": 1.38, "HSE06": 1.55, "PBEsol": 1.33}, "agreement_between_methods": "The three methods agree on the sign. They span 0.22 eV, or 15% of their mean size.", "parts_in_r²SCAN_eV": {"initial_state": 1.56, "screening": -0.18}, "alignment_and_images_included_in_r²SCAN_eV": 0.07, "reference_sites_in_r²SCAN": [{"neighbours": "4 Al at 1.86 to 1.97 Å", "Bader_charge_e": -1.68}]}, {"line": "Al 2p", "atom": "Al4", "which": "of the Al at and around the defect, the one with the largest initial-state shift, which is on or near a site of its own, 1.8 Å from the nearest part of the defect", "neighbours_in_r²SCAN": "7 O at 1.84 to 2.28 Å", "Bader_charge_in_r²SCAN_e": 2.53, "against": "the line of Al in the perfect crystal", "shift_eV": {"r²SCAN": 0.17, "HSE06": 0.18, "PBEsol": 0.13}, "agreement_between_methods": "The three methods agree on the sign. They span 0.05 eV, or 31% of their mean size.", "parts_in_r²SCAN_eV": {"initial_state": 0.18, "screening": -0.01}, "alignment_and_images_included_in_r²SCAN_eV": 0.07, "reference_sites_in_r²SCAN": [{"neighbours": "6 O at 1.86 to 1.97 Å", "Bader_charge_e": 2.52}]}], "structure_in_r²SCAN": {"shape": "One Ga lies on a 6-fold site of Al, with 6 O at 1.87 to 2.11 Å. One O lies 0.74 Å from a 4-fold site of O, with 1 O at 1.46 Å and 2 Al at 1.84 to 1.91 Å. Those two atoms are 2.55 Å apart.", "largest_force_eV_per_Å": 0.04, "triplet_above_the_closed_shell_at_this_structure_and_k_point_eV": 4.68, "nearest_and_most_shifted_atoms": {"columns": "atom, x, y and z (Å from the defect's middle), Bader charge (e), and initial-state shift (eV; Al 2p, Ga 2p and O 1s) from its own site in the perfect crystal, or for one of the defect's own atoms from its reference", "rows": ["O1 -0.792 -0.311 -0.946 -0.89 +1.56", "Ga2 0.792 0.312 0.947 +1.99 +0.18", "O3 -0.884 0.851 -0.067 -0.84 +1.52", "Al4 -1.683 -1.235 0.368 +2.53 +0.18", "O5 2.492 0.169 1.702 -1.57 +0.36", "O6 -0.216 -1.144 1.653 -1.57 +0.44", "Al7 0.788 0.224 -1.880 +2.52 +0.14", "O8 0.031 1.865 1.772 -1.57 +0.10", "O9 1.474 1.549 -0.523 -1.60 +0.11", "O10 1.521 -1.008 -0.529 -1.60 +0.01", "O11 0.074 -1.268 -2.758 -1.66 -0.08", "Al12 -1.698 1.797 -1.380 +2.52 +0.03", "O13 -0.895 -2.694 -0.484 -1.68 -0.10", "O14 -2.401 0.429 -2.706 -1.68 -0.11", "O15 -0.189 1.639 -2.636 -1.68 +0.13", "O16 -3.308 -0.999 -0.476 -1.68 +0.02", "O17 -2.407 0.126 1.732 -1.67 -0.16", "O18 -2.364 2.964 -2.673 -1.68 +0.15", "Al19 0.752 -2.488 -4.012 +2.52 -0.16"]}, "references": {"Ga_Al(0)": "One Ga lies on a 6-fold site of Al, with 6 O at 1.90 to 2.05 Å."}, "primitive_cell_Å": ["-4.7596 0.0000 0.0000", "2.3798 -4.1219 0.0000", "-2.3798 1.3740 4.3321"], "supercell_matrix": [[-2, -3, -1], [0, 2, -1], [3, 0, -1]], "nearest_image_Å": 12.7}, "run_times": ["r²SCAN relaxation in VASP, with core levels and a triplet's single point, 2 runs (190 to 191 atoms): 518 to 643 s each on 16 vCPUs (AMD EPYC, Intel Xeon).", "r²SCAN relaxation of the perfect cell in VASP, with core levels (190 atoms): 185 s on 16 vCPUs (Intel Xeon).", "r²SCAN single point in VASP, and its Bader charges in critic2, 3 runs (190 to 191 atoms): 352 to 488 s each on 16 vCPUs (AMD EPYC).", "r²SCAN single points without a core hole and with each, in VASP, from a semilocal warm-up, 4 runs (190 to 191 atoms): 357 to 1,010 s each on 16 vCPUs (AMD EPYC).", "HSE06 single point without a core hole, in VASP, from a semilocal warm-up, 3 runs (190 to 191 atoms): 898 to 1,254 s each on 16 vCPUs (AMD EPYC).", "HSE06 single point with a core hole, in VASP, from a semilocal warm-up, 6 runs (190 to 191 atoms): 961 to 1,653 s each on 16 vCPUs (AMD EPYC, Intel Xeon).", "PBEsol single points without a core hole and with each, in VASP, from a semilocal warm-up, 4 runs (190 to 191 atoms): 172 to 413 s each on 16 vCPUs (AMD EPYC, Intel Xeon).", "PBEsol single point without a core hole, in VASP, from a semilocal warm-up (190 atoms): 137 s on 16 vCPUs (AMD EPYC)."]}